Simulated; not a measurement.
{"formula": "K3AtBr2", "space_group": "P-3m1", "property": "refractive index and optical absorption", "method": {"name": "r²SCAN with spin–orbit coupling, by independent particles, with the shift that would give HSE06's gap without the coupling, and without excitons, local fields or phonons", "program": "dft", "known_error": "In our tests it missed 15 measured gaps of compounds of Tl, Pb or Bi by 0.4 eV on average, mostly too low, and eight refractive indices were 4% too high."}, "notes": ["Each transition is smeared by 0.1 eV, which limits how well an onset is placed.", "The onsets rest on HSE06's gap, which is too narrow in such halides, and leave out excitons, which lower a real edge and so take back part of that error. In our tests on five, that gap lay from 1.5 eV under the measured edge of absorption to 0.3 above it.", "The remaining notes are on the crystal's structure and ground state.", "Nearly all the compounds of At from which the hull is built are copies of like elements' compounds, so a missing competing phase is likelier than usual.", "Spin–orbit coupling, left out unless a result names it, is strong in At. In our r²SCAN tests it raised four astatides' formation energies by 0.2 eV per At atom, lowered KAtF₄'s by as much, and narrowed the astatides' gaps by up to 0.9 eV.", "The gap in r²SCAN+rVV10 is typically 20 to 30% too narrow, by our tests.", "With spin–orbit coupling a gap in r²SCAN+rVV10 is usually too narrow, so it needn't be nearer the real one than the gap without."], "structure": {"cell": {"a": 4.77, "c": 11.718}, "sites": [["K", "1a", 0, 0, 0], ["K", "2d", "1/3", "2/3", 0.3105], ["At", "1b", 0, 0, 0.5], ["Br", "2d", "1/3", "2/3", 0.8448]], "relaxed_in": "r²SCAN+rVV10", "starting_structure": "a guess, made by putting other elements into another crystal's structure, with its cell estimated from like compounds, by learned potentials and a fit to DFT's volumes"}, "values": {"refractive_index_at_long_wavelengths": 1.71, "electronic_permittivity": 2.93, "refractive_index_at_589_nm": 1.75, "birefringence_at_long_wavelengths": 0.002, "birefringence_at_589_nm": 0.001, "abbe_number": 22, "onset_of_direct_absorption_at_1_per_μm_eV": 3.48, "onset_above_band_gap_eV": 0.28, "onset_of_direct_absorption_at_10_per_μm_eV": 5.13, "direct_absorption_at_589_nm_per_μm": 0, "efficiency_of_an_ideal_solar_cell_0.5_μm_thick_by_direct_absorption_percent": 1.6}, "ground_state": {"method": "r²SCAN+rVV10", "program": "dft", "energy_above_hull_meV_per_atom": 9, "magnetic_order": "none"}, "notes_on_the_results": {"notes": ["Every transition is moved up by 0.35 eV, which without the coupling would make the least direct gap 4.05 eV, as in HSE06. The coupling narrows r²SCAN's least direct gap by 0.84 eV, to 2.86 eV, which the shift makes 3.21 eV. It narrows r²SCAN's band gap by 0.84 eV, and the same change turns the 4.05 eV in HSE06 into 3.21 eV.", "Some polarisation reaches 1 per μm at 3.33 eV, and at 3.91 eV all of them do, a spread of 0.58 eV. By axis, it is first reached at 3.33 eV across c and 3.91 eV along c.", "Up to 10 eV, the mean ε₂, smoothed by 0.1 eV, has peaks of 2.6 at 6.3 eV and 4.3 at 8.2 eV.", "Without the coupling, by the same functional and shift, absorption would reach 1 per μm at 4.15 eV, which is 0.10 eV above its band gap of 4.05 eV; the spread between polarisations would be 0.71 eV; the index at 589 nm would be 1.73; the Abbe number would be 27.1; a film's efficiency would be 0.0%."]}, "run_times": {"this_property": ["r²SCAN single point, 2 runs (6 atoms): 5 s (50 k-points) and 12 s (243 k-points) on 4 vCPUs (Intel Xeon).", "r²SCAN single point with band energies, 2 runs (6 atoms, 50 k-points): 6 s (bands at 3 k-points) and 12 s (bands at 51 k-points) on 4 vCPUs (Intel Xeon).", "HSE06 single point with band energies (6 atoms, 36 k-points, bands at 2 k-points): 13 s on 16 vCPUs (AMD EPYC).", "r²SCAN+SOC single point with band energies (6 atoms, 50 k-points, with a search for the band edges over many further k-points): 44 s on 16 vCPUs (Intel Xeon).", "r²SCAN+SOC single point with independent-particle optics (6 atoms, 144 k-points, 9,216-point k-mesh for the optics, 80 empty bands): 24 min on 32 vCPUs (Intel Xeon).", "r²SCAN single point with independent-particle optics (6 atoms, 144 k-points, 9,216-point k-mesh for the optics, 40 empty bands): 3.6 min on 16 vCPUs (Intel Xeon).", "r²SCAN single point with independent-particle optics (6 atoms, 72 k-points, 40 empty bands, k·p interpolation between the k-points): 2.6 min on 4 vCPUs (Intel Xeon).", "Together these used 14 vCPU-hours."]}}